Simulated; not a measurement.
{"formula": "CrPd6Al", "space_group": "Cmmm", "property": "relaxed structure and formation energy", "method": {"name": "r²SCAN", "program": "dft", "known_error": "On magnetic metals in our tests, it missed measured formation enthalpies by 0.08 eV per atom and volumes by 2% on average. Its competing phases and elements may have used any of our builds. Put on one zero, their energies agreed within 0.13 meV per atom in nine of ten, but about one magnetic run in fifty ended in another state."}, "notes": ["A learned potential took the relaxation's first steps, and DFT finished it. No distortion of lower symmetry was looked for, except any that an order of spins or orbitals brings, so the crystal may be unstable against one.", "The hull is built from a list of measured and predicted phases of these elements, in the same method. Most of those were relaxed by a learned potential and then loosely by DFT, which in a few left the potential's cell as it was.", "In our tests the cohesive energies of 22 transition metals missed by 0.4 eV per atom on average, and a compound carries its elements' errors in proportion.", "The states at the Fermi level are averaged over about 0.1 eV.", "A label such as Pd1 counts that element's sites, in the structure's order.", "The formation energy is relative to antiferromagnetic bcc Cr, fcc Pd (ferromagnetic in r²SCAN, unlike the real metal; the moments lower that metal by about 10 meV per Pd atom) and fcc Al.", "Our list of phases has no other structure of this formula, so none was compared.", "r²SCAN puts the magnetic metals Cr, Fe and Co too low in energy beside many of their compounds, so one that has been made can seem unstable, most of all where that element is among its competing phases. In our tests, the formation energies of CoSb, Co₂P, Zr₂Co, HfCo₂, FeGe, FeSi and Cr₃Si lay about 0.1 to 0.2 eV per atom above measured ones, but those of Pt's alloys with Cr or Fe (CrPt₃, FePt, FePt₃ and Fe₃Pt) lay about as far below.", "r²SCAN can give a metal moments that are too large, or that the real one lacks, and can choose the wrong order."], "structure": {"cell": {"a": 7.443, "b": 7.92, "c": 3.978}, "sites": [["Cr", "2a", 0, 0, 0], ["Pd", "4e", 0.25, 0.25, 0], ["Pd", "4h", 0.2876, 0, 0.5], ["Pd", "4j", 0, 0.2182, 0.5], ["Al", "2b", 0.5, 0, 0]], "relaxed_in": "r²SCAN", "before_relaxation": {"source": "a calculated one from the Alexandria database", "space_group": "Cmmm", "cell": {"a": 7.528, "b": 7.941, "c": 4.001}, "sites": [["Cr", "2a", 0, 0, 0], ["Pd", "4e", 0.25, 0.25, 0], ["Pd", "4h", 0.2869, 0, 0.5], ["Pd", "4j", 0, 0.2163, 0.5], ["Al", "2b", 0.5, 0, 0]]}}, "values": {"formation_energy_eV_per_atom": -0.378, "energy_above_hull_meV_per_atom": 28, "cohesive_energy_eV_per_atom": 4.34, "band_gap_eV": 0.0, "states_at_fermi_level_per_eV_per_atom": 0.7, "unenhanced_sommerfeld_coefficient_mJ_per_K2_per_mol_of_atoms": 1.66, "density_g_per_cm3": 10.16, "volume_Å3_per_atom": 14.66, "magnetic_order": "antiferromagnetic", "kind_of_order_is_decided_in_this_method": true, "net_moment_μB_per_formula_unit": 0.0, "dimensions_of_bonding": 3, "is_polar": false, "nearest_neighbours_Å": {"Pd–Al": 2.54, "Cr–Pd": 2.63}, "neighbours": {"Cr": "12 Pd (4 at 2.63, 4 at 2.72 and 4 at 2.92 Å) [cuboctahedron]", "Pd1": "2 Al at 2.72 Å, 2 Cr at 2.72 Å and 8 Pd (4 at 2.74 and 4 at 2.82 Å) [cuboctahedron]", "Pd2": "2 Al at 2.54 Å, 8 Pd (2 at 2.73, 2 at 2.75 and 4 at 2.82 Å) and 2 Cr at 2.92 Å", "Pd3": "2 Cr at 2.63 Å, 8 Pd (2 at 2.73, 4 at 2.74 and 2 at 2.75 Å) and 2 Al at 2.99 Å [cuboctahedron]", "Al": "12 Pd (4 at 2.54, 4 at 2.72 and 4 at 2.99 Å) [cuboctahedron]"}, "shortest_distances_of_other_pairs_Å": {"Cr–Al": 3.72, "Cr–Cr": 3.98, "Al–Al": 3.98}, "lowest_mixture_of_other_formulas": [{"formula": "CrPd3", "space_group": "Pm-3m", "share_of_atoms": 0.5, "formation_energy_eV_per_atom": -0.161, "structure_is_from": "the Materials Project"}, {"formula": "Pd13Al5", "space_group": "C2/m", "share_of_atoms": 0.375, "formation_energy_eV_per_atom": -0.714, "structure_is_by_analogy": true}, {"formula": "Pd5Al", "space_group": "Pnma", "share_of_atoms": 0.125, "formation_energy_eV_per_atom": -0.463, "structure_is_from": "the Materials Project"}], "energy_above_that_mixture_meV_per_atom": 28}, "run_times": {"relaxation_and_ground_state": ["The learned potential PET-OMat, first guess at the structure, which DFT may not use (8 atoms): 10 s on 4 vCPUs (AMD EPYC).", "r²SCAN single point, 4 runs (8 atoms, spin-polarised): from 11 s (72 k-points) to 19 s (360 k-points, light settings) on 4 vCPUs (AMD EPYC), summing to 65 s.", "r²SCAN single point, 7 runs (spin-polarised): from 11 s (16 atoms, 192 k-points, light settings) to 33 s (16 atoms, 400 k-points) on 16 vCPUs (AMD EPYC), summing to 2.0 min.", "r²SCAN relaxation (8 atoms, 300 k-points, spin-polarised, 5 steps): 13 s on 16 vCPUs (AMD EPYC).", "r²SCAN single point with band energies (16 atoms, 400 k-points, bands at 154 k-points, spin-polarised): 47 s on 16 vCPUs (AMD EPYC).", "Together these used 53 vCPU-minutes."]}}